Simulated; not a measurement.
{"formula": "Ag2Cu2O3", "space_group": "I4_1/amd", "property": "surface energy and band edges", "of": {"face": "(0 0 1)", "termination": "half a plane of O, with O at 0.11 Å and Ag2Cu2 at 1.34 Å beneath it as cut"}, "method": {"name": "r²SCAN on a slab, with HSE06 for the band edges that are marked so", "program": "dft"}, "notes": ["The cut leaves half of one plane on each side, and a face that ends in a whole plane can have very different values.", "The cut breaks 11.6 Ag–O (2.08 Å) and 5.8 Cu–O (1.99 Å) bonds per nm², for the two new faces together.", "The slab is bare and stoichiometric. A learned potential (PET-OMat) chose its cut and starting positions, from which r²SCAN relaxed it, with its middle held.", "The remaining notes are on the crystal's structure and ground state.", "r²SCAN binds monovalent Cu in oxides too weakly against divalent Cu and the metal, by about 0.1 eV for each Cu atom in our test against measurement. So it makes Cu₂O unstable against CuO and Cu, though the real one is stable.", "r²SCAN can choose the wrong magnetic order, or give one to a crystal that really has none."], "caution": "Some of these results are doubtful; see the notes after them.", "structure": {"origin_choice": 2, "cell": {"a": 5.871, "c": 10.718}, "sites": [["Ag", "8c", 0, 0, 0], ["Cu", "8d", 0, 0, 0.5], ["O", "4b", 0, 0.25, 0.375], ["O", "8e", 0, 0.25, 0.1372]], "relaxed_in": "r²SCAN", "starting_structure": "a measured one from the Crystallography Open Database", "slab": {"atoms": 84, "thickness_A": 16.1, "surface_cell": {"a": 8.22, "b": 8.39, "gamma": 90.0}}}, "values": {"surface_energy_J_per_m2": null, "ionisation_energy_eV": null, "electron_affinity_eV": null}, "ground_state": {"method": "r²SCAN", "program": "dft", "energy_above_hull_meV_per_atom": 8, "magnetic_order": "antiferromagnetic"}, "notes_on_the_results": {"notes": ["Those differ slightly, which adds to the error of any difference between the runs, and can by itself fail a check.", "The slab, or the cell that it's set against, may not have kept the crystal's state of spins and orbitals. So its figures are unreliable, and none is given as a value.", "The remaining notes are on the crystal's structure and ground state.", "In its magnetic order, a distortion strains the crystal by up to 1.0% and shifts atoms by up to 0.02 Å, which is averaged out in the structure that is given.", "Without a U, the gap in r²SCAN of a compound with moments on an open d shell can be several times too narrow."], "on_the_method": {"known_error": "None applies, since it gives no value."}}, "run_times": {"this_property": ["The learned potential PET-OMat, first guess at the structure, which DFT may not use (28 atoms): 12 s on 4 vCPUs (AMD EPYC).", "The learned potential PET-OMat, screening and relaxations of candidate slabs, 4 runs: from 86 s (at most 96 atoms, 1 face) to 5.6 min (at most 148 atoms, 4 faces) on 16 vCPUs (AMD EPYC), summing to 13 min.", "r²SCAN single point, 14 runs (spin-polarised): from 51 s (28 atoms, 112 k-points) to 25 min (112 atoms, 48 k-points, cell with vacuum) on 16 vCPUs (Intel Xeon), summing to 1.7 h.", "r²SCAN single point, 3 runs (spin-polarised): from 1.8 min (28 atoms, 105 k-points) to 3.2 min (56 atoms, 20 k-points, cell with vacuum) on 4 vCPUs, summing to 6.8 min.", "r²SCAN single point, 2 runs (84 atoms, spin-polarised, cell with vacuum): 10 s (15 k-points) and 19 s (48 k-points) on one H100 GPU.", "r²SCAN single point (112 atoms, 48 k-points, spin-polarised, cell with vacuum): 11 min on 32 vCPUs (Intel Xeon).", "r²SCAN relaxation in a fixed cell (84 atoms, 12 k-points, spin-polarised, cell with vacuum, 5 steps): 12 s on one H100 GPU.", "r²SCAN relaxation in a fixed cell, 6 runs (spin-polarised, cell with vacuum): from 80 s (56 atoms, 12 k-points, 6 steps) to 14 min (112 atoms, 12 k-points, 7 steps) on 16 vCPUs, summing to 34 min.", "r²SCAN relaxation in a fixed cell (112 atoms, 24 k-points, spin-polarised, cell with vacuum, 5 steps): 10 min on 32 vCPUs (Intel Xeon).", "HSE06 single point with band energies (28 atoms, 3×3×3 k-mesh, bands at 1 k-point, spin-polarised): 44 s on 32 vCPUs (AMD EPYC).", "r²SCAN single point with band energies (28 atoms, 3×3×3 k-mesh, bands at 1 k-point, spin-polarised): 41 s on 4 vCPUs (Intel Xeon).", "r²SCAN single point with band energies, 4 runs (spin-polarised): from 22 s (28 atoms, 64 k-points, bands at 1 k-point) to 13 min (112 atoms, 15 k-points, bands at 17 k-points, cell with vacuum) on 16 vCPUs (Intel Xeon), summing to 33 min.", "HSE06 single point, with its SCF unconverged (84 atoms, 6 k-points, spin-polarised, cell with vacuum): 36 min on 32 vCPUs (Intel Xeon).", "HSE06 single point, unfinished (84 atoms, 6 k-points, spin-polarised, cell with vacuum): 20 h on 32 vCPUs (Intel Xeon).", "r²SCAN relaxation in a fixed cell, with its SCF unconverged (84 atoms, 12 k-points, spin-polarised, cell with vacuum, 6 steps): 3.6 h on 16 vCPUs (Intel Xeon).", "r²SCAN relaxation in a fixed cell (84 atoms, 12 k-points, spin-polarised, cell with vacuum, 25 steps): 55 min on one H100 GPU.", "HSE06 single point, 3 runs (spin-polarised, cell with vacuum): from 8.5 min (56 atoms, 4 k-points) to 32 min (84 atoms, 6 k-points) on 16 vCPUs (Intel Xeon), summing to 52 min.", "Together these used 791 vCPU-hours and 56 min of an H100.", "These runs were for 4 cuts of its faces together."]}}